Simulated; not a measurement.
{"formula": "V2AlC", "space_group": "P6_3/mmc", "property": "the elastic constants, and the bulk, shear and Young's moduli", "method": {"name": "small strains, starting from the crystal as relaxed in MS2", "program": "VASP 6.6.1", "run_in": "MS2", "as_run": ["VASP strained the relaxed crystal, in MS2."], "in_general": "The cell is strained slightly along each independent direction, its atoms are relaxed, and the elastic constants are read from the stresses, in the ground state's own method and magnetic order. The moduli are Hill's means for a dense polycrystal at 0 K. They say how a perfect crystal gives at first, and nothing of when it yields or breaks. Our DFT code, VASP or ABINIT gives the forces and stresses, and our own scripts fit the constants to them. Outside our DFT code they also relax the atoms, and they correct VASP's stress for its cutoff."}, "notes": ["VASP strained the relaxed crystal, in MS2."], "values": {"bulk_modulus_in_GPa": 185, "shear_modulus_in_GPa": 137, "Young's_modulus_in_GPa": 330}, "structure": {"cell": {"a": 2.885, "c": 13.063}, "sites": [["V", "4f", "1/3", "2/3", 0.5857], ["Al", "2c", "1/3", "2/3", 0.25], ["C", "2a", 0, 0, 0]], "relaxed_in": "MS2", "starting_structure": "a calculated one from the Materials Project"}, "notes_on_the_results": {"notes": ["Elastic constants in GPa (atoms relaxed under strains of about 2%, x along a and y in the plane of a and b): C₁₁ = 348, C₁₂ = 82.7, C₁₃ = 117, C₃₃ = 340, C₄₄ = 160.", "A polycrystal, by Hill's mean: bulk modulus 185 GPa, shear modulus 137 GPa, Young's modulus 330 GPa, Poisson's ratio 0.20."]}, "run_times": {"this_calculation": ["The learned potential PET-OMat, finite-difference Hessian to precondition DFT's relaxation, 4 runs (8 atoms): 10 to 11 s each on 4 vCPUs (AMD EPYC), summing to 42 s.", "VASP, MS2 relaxation in a fixed cell for the elastic constants, 2 runs (8 atoms, 3,174 k-points): 10 min (2 steps) and 13 min (3 steps) on 16 vCPUs (AMD EPYC).", "VASP, MS2 relaxation in a fixed cell for the elastic constants, 2 runs (8 atoms, 3,174 k-points): 38 min (4 steps) and 38 min (3 steps) on 32 vCPUs (AMD EPYC).", "Together these used 46 vCPU-hours."]}}